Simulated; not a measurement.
{"formula": "TaO(PO4)", "space_group": "Pnma", "property": "core-level shift in X-ray photoemission", "of": {"line": "O 1s", "reference": "IrO₂, in space group 136"}, "method": {"name": "r²SCAN without spin–orbit coupling, with a core electron taken out of one atom in a supercell of 56 atoms, and the valence electrons relaxed (ΔSCF). Our own script subtracts the reference crystal's result", "program": "VASP 6.6.1, with our DFT code and pydefect 0.10.1 for a charged supercell's images", "known_error": "In our tests on 16 lines of oxides with a gap, 11 shifts were 0.4 to 1.5 eV above the measured ones, by 1.1 on average, and the others, which were Ti's and those of the narrow-gap Bi₂O₂Se, were up to 0.8 below them."}, "notes": ["The hole leaves the supercell charged. The screening part includes a correction of +0.62 eV for its periodic images, with the electrons' permittivity of 3.3 to 3.6 that our DFT code gives in r²SCAN.", "Counted from the valence band's top, as the known error's measurements of such crystals are too, a shift tells as much of that top as of the atom's charge. Counted from the Fermi level, as most spectra are, the line would lie higher by up to that top's real distance from the conduction band. The top is r²SCAN's, whose error differs between kinds of state, so a small shift between two crystals with unlike tops may be the functional's.", "The sites of O are numbered as the structure lists them, and a value without a site is the mean over its atoms.", "A positive shift is a higher binding energy than the reference's. The initial-state part is from the level's depth in the ground state, and the screening part is positive where the hole is screened less well than in the reference. Satellites, vibrations and surfaces are left out.", "The level's depth is from the crystal's own cell, and the screening part from two runs of the supercell with the same settings, with the hole and without. There the hole's atom is a species of its own, and the others may have softer PAW files.", "The reference was calculated at its measured structure.", "The remaining notes are on the crystal's structure and ground state.", "In a wide-gap oxide of Ti, V, Nb, Ta, Mo or W, the gap in r²SCAN is typically 0 to 15% below the measured edge of absorption, by our tests."], "values": {"binding_energy_from_the_valence_band_top_eV": 529.19, "binding_energy_shift_eV": -0.81, "initial_state_part_eV": -3.17, "screening_part_eV": 2.36, "binding_energy_from_the_valence_band_top_by_site_eV": {"O1": 528.31, "O2": 529.49, "O3": 529.47, "O4": 529.33}, "binding_energy_shift_by_site_eV": {"O1": -1.69, "O2": -0.51, "O3": -0.53, "O4": -0.67}, "initial_state_part_by_site_eV": {"O1": -3.4, "O2": -2.98, "O3": -3.04, "O4": -3.22}, "screening_part_by_site_eV": {"O1": 1.72, "O2": 2.47, "O3": 2.5, "O4": 2.55}, "counted_from": "the valence band's top", "reference_counted_from": "the Fermi level"}, "structure": {"cell": {"a": 11.329, "b": 5.366, "c": 6.721}, "sites": [["Ta", "4c", 0.0625, 0.25, 0.1684], ["P", "4c", 0.346, 0.25, 0.9724], ["O", "4a", 0, 0, 0], ["O", "4c", 0.215, 0.25, 0.0295], ["O", "4c", 0.4186, 0.25, 0.1647], ["O", "8d", 0.1278, 0.5155, 0.3533]], "relaxed_in": "r²SCAN", "starting_structure": "a calculated one from the Materials Project"}, "ground_state": {"method": "r²SCAN", "program": "our DFT code", "energy_above_hull_meV_per_atom": 0, "magnetic_order": "none"}, "notes_on_the_results": {"notes": ["The remaining notes are on the crystal's structure and ground state.", "The crystal's relaxation began in space group P2_1/m with 28 atoms in the primitive cell, and ended within 0.03 Å of the higher symmetry of space group Pnma."]}, "run_times": {"this_property": ["Our DFT code, r²SCAN DFPT permittivity and Born charges with their ground state (28 atoms, 24 k-points, 192-point k-mesh for the field's response in a reduced basis): 5.1 min on 16 vCPUs (AMD EPYC).", "pydefect, image-charge correction: 2 s on 4 vCPUs (Intel Xeon).", "Its runs, timed or not, include those on its reference."]}}